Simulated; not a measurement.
{"material": "W(110) on Al₂O₃(100) (β-gallia structure)", "family": "metal films on oxides and halides", "design": {"metal": "W(110)", "substrate": "theta-Al2O3(100)"}, "interface": "W(110) on Al₂O₃(100) (β-gallia structure)", "metal_structure": "bcc", "model": "A clean film on a clean face, at 0 K. It is strained to a common cell with at least six of its atoms to a layer, and never to a smaller one or a multiple of that, even where the two lattices match, so it usually meets the face at many different sites. The work of adhesion is the work to part them, or twice the metal's surface energy if that is less. The contact angle follows from it by the Young–Dupré equation.", "method": "r²SCAN+rVV10 with PAW at 450 eV, in the DFT code. The learned potential PET-MAD searched for the face's reconstruction and the film's placing, and DFT relaxed the lowest that it found, with the ceramic's lower half held and the film's outer layers rigid. There is no dipole correction. Each material's crystal and surface energy, and an insulator's band edges, were calculated once beforehand, and aren't among this design's timed runs.", "check_against_measurements": {"summary": "The work of adhesion was compared with published wetting, mostly read at second hand (Harding 1970, Ogino 1973, Li 1992, Gladkikh 2015, and others). Nearly all is of liquid drops, whose works were divided by 0.78, the median ratio of the liquids' measured tensions to the calculated surface energies. On 46 pairs, changes were 0.73 J/m² off, against 0.84 for predicting none, but changes of substrate alone were no better than predicting none, and Fe, Co and Ni on silica came out about 1 J/m² too low. So the least change is supported only for a change of metal. A single contact angle, fitted to all pairs, does better, at 0.60. Pairs that reacted in the laboratory were left out, though some are allowed here, such as Ti on MgO. The angle was not scored, and the height and the barrier are unchecked. Three pairs that were found later, on Y₂O₃ and BaTiO₃, were missed by 0.4 to 0.6 J/m², and leave those figures nearly as they are. Only 16 of the listed crystals were compared, so the rest are unchecked, as are films of Sb, Bi and compounds.", "properties": {"work of adhesion": {"bar": "missed, with an error in a change of 0.73 J/m² where at most 0.45 was allowed, and 73% of signs right where 80% were needed", "least_change_taken_as_resolved": "0.8 J/m²"}}, "failed": {"a work of adhesion's change between two substrates": "an error in a change of 0.68 J/m², against a bar of 0.45 and 0.60 for predicting no change"}}, "work_of_adhesion_J_per_m2": 0.9, "work_to_part_J_per_m2": 0.9, "work_to_part_before_sides_relax_J_per_m2": 1.15, "work_to_part_by_PET_MAD_J_per_m2": 0.39, "given_back_as_sides_relax_J_per_m2": {"film": 0.05, "ceramic": 0.2}, "contact_angle_degrees": 140, "metal_surface_energy_J_per_m2": 3.91, "ceramic_surface_energy_mean_of_both_faces_J_per_m2": 1.01, "first_layer_above_highest_ceramic_atom_angstrom": 2.43, "first_layer_to_nearest_ceramic_atom": {"W–O": {"least_angstrom": 2.43, "mean_angstrom": 2.73, "film_atoms": 9, "film_atoms_near_the_least": 6, "near_means_within_angstrom": 0.35}, "W–Al": {"least_angstrom": 2.85, "mean_angstrom": 3.15, "film_atoms": 9, "film_atoms_near_the_least": 6, "near_means_within_angstrom": 0.35}}, "in_the_top_angstrom_of_a_cell_of_the_bare_face": "2 O and 2 Al", "area_angstrom2": 65.2, "film_principal_strains": [0.0477, -0.0215], "angle_as_laid_between_film_shortest_in_plane_bond_and_face_shortest_repeat_degrees": 44.0, "k_mesh": [3, 3, 1], "electron_barrier_with_HSE06_edges_eV": 2.36, "ceramic_HSE06_gap_on_its_mesh_eV": 6.62, "barrier_range_over_the_middle_atoms_eV": 0.29, "barrier_definition": "The bulk's HSE06 conduction edge, lined up on the electrostatic potential at the slab's middle atoms, less the slab's r²SCAN+rVV10 Fermi level. The range is the span of those atoms' line-ups. That span is between single sites of a thin, relaxed slab, and isn't the mean's error. In 173 test designs the innermost atoms alone moved the mean by at most about 0.25 eV.", "bulk_HSE06_and_r2SCAN_edges_seconds_on_16_CPUs": 48, "crystals": ["Al₂O₃ is indexed in C2/m, with a = 11.780 Å, b = 2.905 Å, c = 5.611 Å, β = 104.1°, as DFT relaxed it. It started from the Crystallography Open Database's entry 1200005, which PET-MAD relaxed first."], "structure_relaxed_by_PET_MAD": {"cell_angstrom": [[5.81, 5.611, 0.0], [-5.81, 5.611, 0.0], [0.0, 0.0, 29.722]], "elements": ["O", "O", "O", "O", "O", "O", "O", "O", "Al", "Al", "Al", "Al", "Al", "Al", "Al", "Al", "O", "O", "O", "O", "O", "O", "O", "O", "Al", "Al", "Al", "Al", "Al", "Al", "Al", "Al", "O", "O", "O", "O", "O", "O", "O", "O", "O", "O", "O", "O", "O", "O", "O", "O", "Al", "Al", "Al", "Al", "Al", "Al", "Al", "Al", "O", "O", "O", "O", "O", "O", "O", "O", "Al", "Al", "Al", "Al", "Al", "Al", "Al", "Al", "O", "O", "O", "O", "O", "O", "O", "O", "W", "W", "W", "W", "W", "W", "W", "W", "W", "W", "W", "W", "W", "W", "W", "W", "W", "W", "W", "W", "W", "W", "W", "W", "W", "W", "W", "W", "W", "W", "W", "W", "W", "W", "W", "W"], "positions_angstrom": [[-2.905, 8.298, 5.5], [0.0, 2.686, 5.5], [-0.0, 8.298, 5.5], [2.905, 8.298, 5.5], [-2.905, 5.85, 5.529], [0.0, 0.238, 5.529], [-0.0, 5.85, 5.529], [2.905, 5.85, 5.529], [-1.452, 7.078, 5.748], [1.452, 1.467, 5.748], [1.452, 7.078, 5.748], [-1.452, 1.467, 5.748], [2.905, 4.261, 6.349], [-0.0, 4.261, 6.349], [-0.0, 9.872, 6.349], [-2.905, 4.261, 6.349], [4.357, 4.24, 7.364], [1.452, 4.24, 7.364], [-4.357, 4.24, 7.364], [-1.453, 4.24, 7.364], [-1.453, 7.108, 7.562], [1.452, 1.496, 7.562], [1.452, 7.108, 7.562], [-1.453, 1.496, 7.562], [-2.905, 7.07, 8.522], [-0.0, 1.459, 8.522], [-0.0, 7.07, 8.522], [2.905, 7.07, 8.522], [4.357, 4.338, 9.262], [1.452, 4.338, 9.262], [-4.357, 4.338, 9.262], [-1.452, 4.338, 9.262], [2.905, 5.516, 9.298], [0.0, 5.516, 9.298], [0.0, 11.127, 9.298], [-2.905, 5.516, 9.298], [2.905, 2.982, 9.436], [-0.0, 2.982, 9.436], [-0.0, 8.594, 9.436], [-2.905, 2.982, 9.436], [-1.45, 9.779, 11.215], [1.463, 4.172, 11.213], [1.445, 9.772, 11.216], [-1.452, 4.16, 11.207], [-1.44, 7.261, 11.342], [1.453, 1.648, 11.346], [1.454, 7.256, 11.342], [-1.466, 1.635, 11.34], [2.915, 2.821, 11.352], [-0.007, 2.816, 11.339], [0.006, 8.434, 11.369], [-2.912, 2.82, 11.36], [-1.439, 5.695, 12.117], [-4.365, 5.696, 12.129], [1.466, 5.7, 12.131], [4.349, 5.692, 12.138], [-2.898, 5.645, 13.084], [-0.013, 0.023, 13.127], [0.013, 5.684, 13.116], [2.905, 5.67, 13.16], [2.938, 2.951, 13.248], [-0.016, 2.927, 13.204], [0.011, 8.527, 13.318], [-2.928, 2.893, 13.281], [-1.457, 8.498, 14.278], [1.445, 2.884, 14.162], [1.461, 8.503, 14.306], [-1.443, 2.905, 14.212], [-2.904, 5.702, 14.951], [0.023, 0.115, 14.998], [-0.003, 5.665, 14.981], [2.904, 5.674, 15.032], [-1.43, 6.913, 15.1], [-4.296, 6.928, 14.928], [1.491, 6.917, 15.167], [4.461, 6.986, 15.111], [4.31, 4.439, 15.19], [1.347, 4.381, 15.108], [-4.368, 4.467, 15.178], [-1.504, 4.46, 15.037], [-0.716, 12.751, 17.537], [-1.918, 10.272, 17.54], [2.518, 13.364, 17.675], [-2.55, 14.66, 17.693], [-3.9, 12.174, 17.561], [0.72, 15.3, 17.542], [1.272, 10.889, 17.583], [-5.833, 14.012, 17.738], [-1.306, 17.136, 17.59], [0.949, 13.086, 19.75], [-0.338, 10.613, 19.764], [-1.638, 8.102, 19.768], [-0.975, 14.948, 19.751], [-2.268, 12.444, 19.751], [-3.572, 9.982, 19.748], [-2.92, 16.826, 19.786], [-4.206, 14.329, 19.772], [-5.505, 11.813, 19.766], [-0.663, 12.774, 21.987], [-1.954, 10.28, 21.987], [2.565, 13.397, 21.987], [-2.6, 14.644, 21.987], [-3.891, 12.15, 21.987], [0.628, 15.268, 21.987], [1.274, 10.903, 21.987], [-5.827, 14.021, 21.987], [-1.308, 17.138, 21.987], [0.951, 13.085, 24.222], [-0.34, 10.592, 24.222], [-1.631, 8.098, 24.222], [-0.986, 14.956, 24.222], [-2.277, 12.462, 24.222], [-3.568, 9.968, 24.222], [-2.922, 16.826, 24.222], [-4.213, 14.332, 24.222], [-5.504, 11.838, 24.222]]}, "structure_relaxed_by_DFT": {"cell_angstrom": [[5.81, 5.611, 0.0], [-5.81, 5.611, 0.0], [0.0, 0.0, 29.722]], "elements": ["O", "O", "O", "O", "O", "O", "O", "O", "Al", "Al", "Al", "Al", "Al", "Al", "Al", "Al", "O", "O", "O", "O", "O", "O", "O", "O", "Al", "Al", "Al", "Al", "Al", "Al", "Al", "Al", "O", "O", "O", "O", "O", "O", "O", "O", "O", "O", "O", "O", "O", "O", "O", "O", "Al", "Al", "Al", "Al", "Al", "Al", "Al", "Al", "O", "O", "O", "O", "O", "O", "O", "O", "Al", "Al", "Al", "Al", "Al", "Al", "Al", "Al", "O", "O", "O", "O", "O", "O", "O", "O", "W", "W", "W", "W", "W", "W", "W", "W", "W", "W", "W", "W", "W", "W", "W", "W", "W", "W", "W", "W", "W", "W", "W", "W", "W", "W", "W", "W", "W", "W", "W", "W", "W", "W", "W", "W"], "positions_angstrom": [[-2.905, 8.298, 5.5], [0.0, 2.686, 5.5], [0.0, 8.298, 5.5], [2.905, 8.298, 5.5], [-2.905, 5.85, 5.529], [0.0, 0.238, 5.529], [0.0, 5.85, 5.529], [2.905, 5.85, 5.529], [-1.452, 7.078, 5.748], [1.452, 1.467, 5.748], [1.452, 7.078, 5.748], [-1.452, 1.467, 5.748], [2.905, 4.261, 6.349], [-0.0, 4.261, 6.349], [-0.0, 9.872, 6.349], [-2.905, 4.261, 6.349], [4.357, 4.24, 7.364], [1.452, 4.24, 7.364], [-4.357, 4.24, 7.364], [-1.453, 4.24, 7.364], [-1.453, 7.108, 7.562], [1.452, 1.496, 7.562], [1.452, 7.108, 7.562], [-1.453, 1.496, 7.562], [-2.905, 7.07, 8.522], [-0.0, 1.459, 8.522], [-0.0, 7.07, 8.522], [2.905, 7.07, 8.522], [4.357, 4.338, 9.262], [1.452, 4.338, 9.262], [-4.357, 4.338, 9.262], [-1.452, 4.338, 9.262], [2.905, 5.516, 9.298], [0.0, 5.516, 9.298], [0.0, 11.127, 9.298], [-2.905, 5.516, 9.298], [2.905, 2.982, 9.436], [0.0, 2.982, 9.436], [0.0, 8.594, 9.436], [-2.905, 2.982, 9.436], [-1.45, 9.78, 11.202], [1.461, 4.172, 11.198], [1.445, 9.772, 11.2], [-1.453, 4.159, 11.19], [-1.442, 7.256, 11.314], [1.452, 1.642, 11.317], [1.452, 7.249, 11.32], [-1.464, 1.629, 11.321], [2.914, 2.817, 11.359], [-0.006, 2.81, 11.347], [0.004, 8.43, 11.379], [-2.912, 2.812, 11.367], [-1.441, 5.696, 12.104], [-4.368, 5.698, 12.119], [1.463, 5.7, 12.132], [4.349, 5.692, 12.142], [-2.899, 5.652, 13.063], [-0.006, 0.031, 13.115], [0.005, 5.682, 13.1], [2.903, 5.67, 13.147], [2.936, 2.941, 13.224], [-0.012, 2.927, 13.189], [0.008, 8.525, 13.283], [-2.929, 2.902, 13.249], [-1.458, 8.498, 14.257], [1.448, 2.894, 14.154], [1.459, 8.512, 14.278], [-1.446, 2.906, 14.192], [-2.907, 5.704, 14.908], [0.014, 0.125, 14.979], [0.002, 5.662, 14.953], [2.905, 5.682, 15.018], [-1.424, 6.915, 15.091], [-4.281, 6.949, 14.934], [1.474, 6.934, 15.133], [4.44, 6.985, 15.07], [4.326, 4.436, 15.155], [1.359, 4.396, 15.077], [-4.372, 4.474, 15.155], [-1.522, 4.453, 15.031], [-0.685, 12.738, 17.525], [-1.963, 10.262, 17.532], [2.507, 13.351, 17.626], [-2.546, 14.667, 17.654], [-3.859, 12.174, 17.556], [0.689, 15.305, 17.534], [1.246, 10.865, 17.568], [-5.834, 14.007, 17.71], [-1.299, 17.149, 17.571], [0.951, 13.074, 19.725], [-0.346, 10.594, 19.745], [-1.64, 8.089, 19.747], [-0.975, 14.958, 19.728], [-2.262, 12.451, 19.734], [-3.576, 9.972, 19.73], [-2.921, 16.821, 19.76], [-4.204, 14.33, 19.756], [-5.5, 11.826, 19.749], [-0.66, 12.77, 21.967], [-1.951, 10.276, 21.967], [2.568, 13.393, 21.967], [-2.597, 14.64, 21.967], [-3.888, 12.146, 21.967], [0.631, 15.264, 21.967], [1.276, 10.899, 21.967], [-5.824, 14.017, 21.967], [-1.306, 17.134, 21.967], [0.954, 13.082, 24.202], [-0.337, 10.588, 24.202], [-1.628, 8.094, 24.202], [-0.983, 14.952, 24.202], [-2.274, 12.458, 24.202], [-3.565, 9.964, 24.202], [-2.919, 16.822, 24.202], [-4.21, 14.329, 24.202], [-5.501, 11.835, 24.202]]}, "run_times": ["search of a film's placings with PET-MAD (116 atoms): 81 s on 16 vCPUs (AMD EPYC).", "r²SCAN+rVV10 relaxation of a slab, 5 runs (36 to 116 atoms): 26 to 243 s each on 16 vCPUs (AMD EPYC).", "r²SCAN+rVV10 levels of a slab (116 atoms): 50 s on 16 vCPUs (AMD EPYC)."]}